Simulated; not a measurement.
{"formula": "Ac2CuCoO6", "space_group": "C2/m", "property": "relaxed structure and formation energy", "method": {"name": "r²SCAN+U (U = 2.3 eV on Co)", "program": "dft", "known_error": "On oxides and halides with a U in our tests, it missed measured formation enthalpies by 0.03 eV per atom and volumes by 1% on average."}, "notes": ["A learned potential took the relaxation's first steps, and DFT finished it. No distortion of lower symmetry was looked for, except any that an order of spins or orbitals brings, so the crystal may be unstable against one.", "The values with spin–orbit coupling rest on a further run, with no atom moved and the spins started along c. All the others leave it out.", "The hull is built from a list of measured and predicted phases of these elements, in the same method. Most of those were relaxed by a learned potential and then loosely by DFT, which in a few left the potential's cell as it was.", "The energies of the metals with a U, and of O₂, F₂ and Cl₂, each have a shift that is fitted to measured formation enthalpies.", "A label such as O1 counts that element's sites, in the structure's order.", "The formation energy is relative to fcc Cu, Co's fitted energy, fcc Ac and O₂'s fitted energy.", "Our list of phases has no other structure of this formula, so none was compared.", "r²SCAN binds monovalent Cu in oxides too weakly against divalent Cu and the metal, by about 0.1 eV for each Cu atom in our test against measurement. So it makes Cu₂O unstable against CuO and Cu, though the real one is stable.", "Actinium has no stable isotope, so this crystal is radioactive.", "r²SCAN+U can choose the wrong magnetic order, or give one to a crystal that really has none."], "caution": "Some of these results are doubtful; see the notes after them.", "structure": {"cell": {"a": 7.725, "b": 7.957, "c": 5.534, "beta": 134.29}, "sites": [["Cu", "2c", 0, 0, 0.5], ["Co", "2d", 0, 0.5, 0.5], ["Ac", "4g", 0, 0.2502, 0], ["O", "4h", 0, 0.2488, 0.5], ["O", "4i", 0.2366, 0, 0.4615], ["O", "4i", 0.268, 0, 0.9975]], "relaxed_in": "r²SCAN+U (U = 2.3 eV on Co)", "before_relaxation": {"source": "a calculated one from the Alexandria database", "space_group": "C2/m", "cell": {"a": 9.635, "b": 5.564, "c": 5.612, "beta": 125.59}, "sites": [["Cu", "2a", 0, 0, 0], ["Co", "2d", 0, 0.5, 0.5], ["Ac", "4i", 0.25, 0, 0.7493], ["O", "4i", 0.2535, 0, 0.2855], ["O", "8j", 0.0157, 0.2557, 0.7594]]}}, "values": {"formation_energy_eV_per_atom": -2.457, "energy_above_hull_meV_per_atom": 0, "band_gap_eV": 0.25, "gap_is_direct": false, "least_direct_gap_eV": 0.99, "density_g_per_cm3": 9.17, "volume_Å3_per_atom": 12.17, "magnetic_order": "ferrimagnetic", "kind_of_order_is_decided_in_this_method": true, "net_moment_μB_per_formula_unit": 2.0, "formation_energy_with_spin_orbit_eV_per_atom": -2.452, "band_gap_with_spin_orbit_eV": 0.25, "dimensions_of_bonding": 3, "is_polar": false, "nearest_neighbours_Å": {"Co–O": 1.89, "Cu–O": 1.98, "Ac–O": 2.67}, "neighbours": {"Cu": "6 O at 1.98 Å [CuO₆ octahedron]", "Co": "6 O (2 at 1.89 and 4 at 2.00 Å) [CoO₆ octahedron]", "Ac": "12 O at 2.67 to 2.92 Å [AcO₁₂ cuboctahedron]", "O1": "1 Cu at 1.98 Å, 1 Co at 2.00 Å (Cu–O–Co 180°) and 4 Ac at 2.77 Å", "O2": "1 Co at 1.89 Å, 1 Cu at 1.98 Å (Co–O–Cu 171°) and 4 Ac (2 at 2.70 and 2 at 2.92 Å)", "O3": "1 Cu at 1.98 Å, 1 Co at 2.00 Å (Cu–O–Co 171°) and 4 Ac (2 at 2.67 and 2 at 2.88 Å)"}, "shortest_distances_of_other_pairs_Å": {"Cu–Ac": 3.41, "Co–Ac": 3.41, "Cu–Co": 3.86, "Ac–Ac": 3.86}, "lowest_mixture_of_other_formulas": [{"formula": "AcCoO3", "space_group": "C2/c", "share_of_atoms": 0.5, "formation_energy_eV_per_atom": -2.548, "structure_is_by_analogy": true}, {"formula": "AcCuO3", "space_group": "Pm-3m", "share_of_atoms": 0.5, "formation_energy_eV_per_atom": -2.366, "structure_is_from": "the Materials Project"}], "energy_above_that_mixture_meV_per_atom": 0}, "notes_on_the_results": {"notes": ["Through its 6 O, Cu shares faces with 8 Ac, and corners with 6 Co. Through its 6 O, Co shares faces with 8 Ac, and corners with 6 Cu. Through its 12 O, Ac shares faces with 4 Cu, 4 Co and 6 Ac, and corners with 12 Ac.", "Occupations of the d shells' natural orbitals, out of 1 for each spin, with U = 2.3 eV on Co: Co, majority 1.00 × 3, 0.96, 0.95 and minority 0.99, 0.45, 0.28, 0.16 × 2.", "The electrons with a U may settle in several states, and this is the lowest that a search found in this cell.", "The band gap is indirect, from the zone-boundary point k = (0.5, 0.5, −0.5) to the zone-boundary point k = (1, 0, −0.5). Both edges of the gap belong to the majority spin. The least direct gap within one spin lies at the zone-boundary point k = (0.5, 0.5, −0.5). Here k is in the reciprocal axes of the conventional cell.", "The crystal has moments on Cu, which has no U, and in our tests on such compounds so narrow a gap in r²SCAN+U was typically a seventh of HSE06's."]}, "run_times": {"relaxation_and_ground_state": ["The learned potential PET-OMat, first guess at the structure, which DFT may not use (10 atoms): 8 s on 4 vCPUs (AMD EPYC).", "r²SCAN+U single point, 8 runs (10 atoms): from 24 s (48 k-points, spin-polarised, light settings) to 96 s (4×4×4 k-mesh, spin-polarised) on 4 vCPUs (Intel Xeon), summing to 8.6 min.", "r²SCAN+U single point, 19 runs (spin-polarised): from 24 s (10 atoms, 180 k-points, light settings) to 7.5 min (40 atoms, 48 k-points, light settings) on 16 vCPUs, summing to 64 min.", "r²SCAN+U single point (40 atoms, 48 k-points, spin-polarised, light settings): 7.4 min on 32 vCPUs (Intel Xeon).", "r²SCAN+U search for the lowest filling of the orbitals, 3 runs (10 atoms, 3×3×3 k-mesh, spin-polarised, light settings): 41 s to 4.1 min each on 4 vCPUs (Intel Xeon), summing to 7.3 min.", "r²SCAN+U relaxation, 7 runs (spin-polarised): from 76 s (20 atoms, 72 k-points, 4 steps) to 6.5 min (10 atoms, 144 k-points, 33 steps) on 16 vCPUs, summing to 23 min.", "r²SCAN+U relaxation (20 atoms, 168 k-points, spin-polarised, 30 steps): 1.9 h on 32 vCPUs (Intel Xeon).", "r²SCAN+U single point, with its SCF unconverged (40 atoms, 48 k-points, spin-polarised, light settings): 6.0 min on 16 vCPUs (Intel Xeon).", "r²SCAN+U relaxation, with its SCF unconverged, 2 runs (20 atoms, spin-polarised): 1.9 min (72 k-points) and 8.4 min (168 k-points) on 16 vCPUs (Intel Xeon).", "r²SCAN+U relaxation, unconverged (20 atoms, 72 k-points, spin-polarised, 30 steps): 31 min on 16 vCPUs (AMD EPYC).", "r²SCAN+U single point with band energies, 3 runs (10 atoms, spin-polarised): from 15 s (5×5×5 k-mesh, bands at 10 k-points) to 89 s (7×7×7 k-mesh, bands at 508 k-points) on 16 vCPUs, summing to 2.1 min.", "r²SCAN+U+SOC single point with band energies (10 atoms, 5×5×5 k-mesh, bands at 10 k-points): 64 s on 16 vCPUs (AMD EPYC).", "Together these used 103 vCPU-hours."]}}